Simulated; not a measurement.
{"property": "core-level binding energies and their shifts (XPS)", "surface": "bare monoclinic HfO₂(-111)", "species": "WCl6 (tungsten hexachloride), after a reaction on the surface. It is split into Cl5W (bonded to the surface's Hf and O) and Cl (bonded to the surface's Hf). Within the adsorbate 1 W–Cl bond opened. Within the slab 1 Hf–O bond opened.", "structure_from": "r²SCAN+rVV10 in our DFT code relaxed it, after a search with a learned potential. That search was for the whole adsorbate and met this product on the way, so other products may lie lower, and the barrier to it wasn't calculated. In that functional it lies at -3.50 eV from the clean slab and the free adsorbate.", "series": ["Core levels of the products of the adsorption of compounds of W on bare monoclinic HfO₂(-111), changing the ligands", "Core levels of the products of the adsorption of WCl6 on bare oxides, changing the oxide", "Core levels of the products of the adsorption of WCl6 on monoclinic HfO₂(-111), changing how the surface is ended"], "slab": "The slab was cut from the bulk crystal, with 3 trilayers, of which the lowest is held. Its back is bare and relaxed. Here its cell has 72 O, 36 Hf, W and 6 Cl in all, on 1.31 nm², which makes 0.76 of the added species per nm².", "definition": "A binding energy is the energy that takes one electron out of that atom's core shell, with the other electrons relaxed and the nuclei held, as in the main line of an X-ray photoelectron spectrum (XPS). It counts from the clean face's vacuum level, with the substrate's own lines held where they are on the clean face, as spectra are aligned in practice. A measured spectrum counts from the sample's Fermi level, and so lies several eV lower, so it's the distances between the lines here, the substrate's included, that compare with one. A shift is this line less the other, so that a positive one is a higher binding energy. Its initial-state part is the change in the depth of the shell's Kohn–Sham level without a hole, and its final-state part is the rest, which is negative where the hole is better screened. Satellites, multiplets and vibrations are left out.", "method": "Plane-wave PAW DFT in VASP 6.6.1, in r²SCAN, HSE06 and PBEsol, all on that one structure, with a cutoff of 450 eV, real-space projectors, Gaussian smearing of 0.05 eV, the Γ point, and the Coulomb kernel cut off across the vacuum. The PAW files are O, Hf_sv_GW, W_sv_GW and Cl_GW. Each energy is the difference of two self-consistent total energies, with and without the hole (ΔSCF). The hole is spherical and has no spin, and the rest of the core is frozen. The runs have no spin. The electron leaves the slab. Our own classical correction turns the thin slab, with a hole in every cell, into a thick solid with one hole. It treats the hole as a charge in a layered dielectric (after Komsa and Pasquarello, Phys. Rev. Lett. 110, 095505, 2013), whose permittivity is the slab's own answer to a field in r²SCAN. With a hole the bands' fillings are held, with few or no empty bands, so VASP's warnings of too few bands and of their order are expected. The energy is minimised until a step gains under 3 meV, or for at most 16 steps (twice, if those still gain over 30), in PBEsol from the ground state's orbitals, and then in each other functional from the last one's. That aims at the state which grows out of the ground state, though where the hole pulls an empty level down, electrons can drift into it. Charges are Bader's, from critic2, and count the hole's own. They're only a rough guide to a shift, since a hole makes its atom's basin swell, and the border between two atoms of one element moves easily. So a species' gain of Bader electrons overstates what the hole draws from the slab, most of all where its atom is bonded to the surface. A bond here is a distance within about 0.4 Å of the sum of two covalent radii.", "scale": "The calculation gives only differences, so each functional is made to match one measured line of each element, which no shift depends on: W 4f7/2 at 31.4 eV from the Fermi level in tungsten (as given by the X-Ray Data Booklet), with HSE06 made to match r²SCAN on a smaller cell of it; Cl 2p3/2 at 207.39 eV in HCl gas (as given by Beach, 1985); Hf 4f7/2 at 14.2 eV from the Fermi level in hafnium (as given by the X-Ray Data Booklet), with HSE06 made to match r²SCAN on HfCl4 gas instead; O 1s at 539.9 eV in H2O gas (as given by Ozaki et al., 2016). ", "known_errors": "Our lab check was on OH, water and small molecules on oxides, half of them on TiO₂. r²SCAN missed 14 measured shifts between two lines of one element in one sample by 0.30 eV on average, or 11% of their mean size (HSE06 by 0.31 eV and PBEsol by 0.29 eV), and by 1.1 at most, and had the right sign in 14 of the 14 of 0.2 eV or more. It missed 4 distances between lines of unlike elements by 0.34 eV on average, or 0.16% (HSE06 by 0.26 eV and PBEsol by 0.53 eV), and by 0.5 at most. That met our own marks. It had no case like this one, with such a species on this sort of substrate, so these values' errors may be larger. A transition metal's own line in a compound is less sure: r²SCAN missed 6 measured shifts of Ti, Cr, Fe and Co between gases by 0.45 eV on average, or 18% (HSE06 by 0.30 eV). The scale of W and Hf is set in a metallic crystal, and carries over to other materials less well. On such scales r²SCAN's binding energies of gases were off from measurements by -0.1 to +0.1 eV for Sn, -1.2 to -0.3 eV for Ti, -1.1 to -0.3 eV for Cr, +0.3 to +0.4 eV for Fe and +0.2 to +0.9 eV for Co (at most 0.3%), and no other element was tested. A distance between such a line and another element's has that error too, and shifts between like compounds should be surer. On the molecules by which we chose the PAW files, r²SCAN's shifts differed on average from those of all-electron PySCF, whose whole core relaxes, by 0.07 eV for W (1%; 4 molecules; 0.03 eV in the final-state part alone), 0.09 eV for Cl (3%; 7 molecules; 0.03 eV in the final-state part alone), 0.04 eV for Hf (2%; 3 molecules; 0.25 eV in the final-state part alone) and 0.03 eV for O (2%; 8 molecules; 0.05 eV in the final-state part alone). In tests on a few insulators and semiconductors, a line moved by 0.03 eV on average and 0.16 at most with the holes twice as far apart, at the same coverage (21 holes, in PBEsol); by 0.03 eV on average and 0.10 at most with a thicker slab (9 holes, in PBEsol); by 0.01 eV on average and 0.08 at most with a finer k-mesh (15 holes, in PBEsol); by 0.03 eV on average and 0.13 at most with a cutoff of 600 eV and exact projectors (9 holes, in r²SCAN). Between our thin slabs of one compound, the distance of the substrate's own lines from each other varies by up to about 0.4 eV (0.7 in SrTiO₃). No shift of a surface species from a free molecule was checked against measurements, and such a one also has the error of the face's vacuum level. The lines are for this coverage, and include the field of the species in the other cells. In three PBEsol tests outside metals, a quarter of the coverage moved a line by 0.14 to 0.37 eV, or 14 to 27% of the species' change to the vacuum level. A line also depends on its structure: bonds 0.02 Å shorter moved one molecule's Hf 4f by 0.22 eV.", "substrate": {"about": "Its own lines are of a hole on one atom near the clean slab's middle, which is only 4 Å under its outermost atoms, moved by their initial-state shifts to the mean of that element's atoms there.", "binding_energy_eV": {"Hf 4f7/2": {"r²SCAN": 21.57, "HSE06": 21.54, "PBEsol": 21.24}, "O 1s": {"r²SCAN": 535.48, "HSE06": 535.48, "PBEsol": 535.65}}, "standard_deviation_of_those_atoms'_levels_in_r²SCAN_eV": {"Hf": 0.1, "O": 0.33}, "electronic_permittivity_in_the_slab's_middle_in_r²SCAN": 4.5, "change_of_the_vacuum_level_from_the_clean_face's_in_r²SCAN_eV": 0.42}, "lines": [{"line": "W 4f7/2", "atom": "W1", "which_is": "W in Cl5W, bonded to 5 Cl, and to O of the surface", "atoms_like_it_with_itself": 1, "bond_lengths_ang": {"Cl": [2.25, 2.26, 2.34, 2.43, 2.47], "surface O": [1.75]}, "height_over_the_clean_face's_outermost_heavy_atom_ang": 2.6, "doubt": "Its energy was slow to settle, probably as electrons drifted into a level that the hole pulls down. So every functional's value may include some or all of that transfer, and a measured line may be split, or lie higher. ", "binding_energy_eV": {"r²SCAN": 41.07, "HSE06": 41.57, "PBEsol": 40.58}, "shifts": [{"from": "free WCl6's W bonded to 6 Cl", "eV": {"r²SCAN": -2.1, "HSE06": -1.98, "PBEsol": -2.04}, "initial-state_part_in_r²SCAN_eV": -0.82, "final-state_part_in_r²SCAN_eV": -1.28}], "in_r²SCAN": {"bader_charge_without_and_with_the_hole_e": [2.6, 2.25], "species'_gain_of_bader_electrons_with_the_hole": 0.51, "correction_for_the_hole's_images_already_included_eV": 2.69}}, {"line": "Cl 2p3/2", "atom": "Cl2", "which_is": "Cl, bonded to 2 Hf of the surface", "atoms_like_it_with_itself": 1, "bond_lengths_ang": {"surface Hf": [2.54, 2.65]}, "height_over_the_clean_face's_outermost_heavy_atom_ang": 0.6, "binding_energy_eV": {"r²SCAN": 203.76, "HSE06": 203.78, "PBEsol": 203.81}, "shifts": [{"from": "free WCl6's Cl bonded to W", "eV": {"r²SCAN": -1.93, "HSE06": -1.95, "PBEsol": -1.88}, "initial-state_part_in_r²SCAN_eV": -1.28, "final-state_part_in_r²SCAN_eV": -0.65}], "in_r²SCAN": {"bader_charge_without_and_with_the_hole_e": [-0.67, 0.03], "species'_gain_of_bader_electrons_with_the_hole": 0.16, "correction_for_the_hole's_images_already_included_eV": 2.51}}, {"line": "Cl 2p3/2", "atom": "Cl3", "which_is": "Cl in Cl5W, bonded to W, and to Hf of the surface", "atoms_like_it_with_itself": 2, "bond_lengths_ang": {"W": [2.43], "surface Hf": [2.9]}, "height_over_the_clean_face's_outermost_heavy_atom_ang": 1.7, "binding_energy_eV": {"r²SCAN": 204.1, "HSE06": 204.14, "PBEsol": 204.1}, "shifts": [{"from": "free WCl6's Cl bonded to W", "eV": {"r²SCAN": -1.59, "HSE06": -1.59, "PBEsol": -1.58}, "initial-state_part_in_r²SCAN_eV": -0.74, "final-state_part_in_r²SCAN_eV": -0.85}], "in_r²SCAN": {"bader_charge_without_and_with_the_hole_e": [-0.56, 0.04], "species'_gain_of_bader_electrons_with_the_hole": 0.18, "range_of_the_like_atoms'_initial-state_shifts_from_this_one_eV": [0.0, 0.19], "correction_for_the_hole's_images_already_included_eV": 2.72}}, {"line": "Cl 2p3/2", "atom": "Cl4", "which_is": "Cl in Cl5W, bonded to W", "atoms_like_it_with_itself": 1, "bond_lengths_ang": {"W": [2.34]}, "height_over_the_clean_face's_outermost_heavy_atom_ang": 4.2, "doubt": "Its energy was slow to settle, probably as electrons drifted into a level that the hole pulls down. So every functional's value may include some or all of that transfer, and a measured line may be split, or lie higher. ", "binding_energy_eV": {"r²SCAN": 203.73, "HSE06": 203.83, "PBEsol": 203.76}, "shifts": [{"from": "free WCl6's Cl bonded to W", "eV": {"r²SCAN": -1.96, "HSE06": -1.9, "PBEsol": -1.93}, "initial-state_part_in_r²SCAN_eV": -1.13, "final-state_part_in_r²SCAN_eV": -0.83}], "in_r²SCAN": {"bader_charge_without_and_with_the_hole_e": [-0.5, 0.09], "species'_gain_of_bader_electrons_with_the_hole": 0.28, "correction_for_the_hole's_images_already_included_eV": 2.89}}, {"line": "Cl 2p3/2", "atom": "Cl5", "which_is": "Cl in Cl5W, bonded to W", "atoms_like_it_with_itself": 2, "bond_lengths_ang": {"W": [2.26]}, "height_over_the_clean_face's_outermost_heavy_atom_ang": 3.4, "doubt": "Its energy was slow to settle, probably as electrons drifted into a level that the hole pulls down. So every functional's value may include some or all of that transfer, and a measured line may be split, or lie higher. ", "binding_energy_eV": {"r²SCAN": 204.54, "HSE06": 204.66, "PBEsol": 204.52}, "shifts": [{"from": "free WCl6's Cl bonded to W", "eV": {"r²SCAN": -1.15, "HSE06": -1.08, "PBEsol": -1.17}, "initial-state_part_in_r²SCAN_eV": -0.2, "final-state_part_in_r²SCAN_eV": -0.95}], "in_r²SCAN": {"bader_charge_without_and_with_the_hole_e": [-0.4, 0.12], "species'_gain_of_bader_electrons_with_the_hole": 0.24, "range_of_the_like_atoms'_initial-state_shifts_from_this_one_eV": [0.0, 0.22], "correction_for_the_hole's_images_already_included_eV": 2.82}}, {"line": "Hf 4f7/2", "atom": "Hf6", "which_is": "surface Hf bonded to 6 O, and to Cl of the species", "atoms_like_it_with_itself": 4, "bond_lengths_ang": {"O": [2.05, 2.12, 2.12, 2.14, 2.14, 2.15], "species Cl": [2.66]}, "height_over_the_clean_face's_outermost_heavy_atom_ang": -1.4, "binding_energy_eV": {"r²SCAN": 21.53, "HSE06": 21.52, "PBEsol": 21.18}, "shifts": [{"from": "the substrate's own line", "eV": {"r²SCAN": -0.03, "HSE06": -0.02, "PBEsol": -0.06}, "initial-state_part_in_r²SCAN_eV": -0.01, "final-state_part_in_r²SCAN_eV": -0.02}], "in_r²SCAN": {"bader_charge_without_and_with_the_hole_e": [2.62, 2.74], "range_of_the_like_atoms'_initial-state_shifts_from_this_one_eV": [-0.03, 0.22], "correction_for_the_hole's_images_already_included_eV": 2.4}}, {"line": "O 1s", "atom": "O7", "which_is": "surface O bonded to Hf, and to W of the species", "atoms_like_it_with_itself": 1, "bond_lengths_ang": {"Hf": [2.22], "species W": [1.75]}, "height_over_the_clean_face's_outermost_heavy_atom_ang": 1.2, "doubt": "Its energy was slow to settle, probably as electrons drifted into a level that the hole pulls down. So every functional's value may include some or all of that transfer, and a measured line may be split, or lie higher. ", "binding_energy_eV": {"r²SCAN": 536.7, "HSE06": 536.79, "PBEsol": 536.77}, "shifts": [{"from": "the substrate's own line", "eV": {"r²SCAN": 1.22, "HSE06": 1.31, "PBEsol": 1.12}, "initial-state_part_in_r²SCAN_eV": 1.64, "final-state_part_in_r²SCAN_eV": -0.42}], "in_r²SCAN": {"bader_charge_without_and_with_the_hole_e": [-0.93, -0.64], "correction_for_the_hole's_images_already_included_eV": 2.75}}], "agreement_of_the_functionals": {"shifts_whose_sign_they_agree_on": 6, "shifts_whose_sign_they_disagree_on": 0, "other_shifts_within_0.1_eV_of_zero_in_one_or_more": 1, "their_mean_span": "0.08 eV, or 6% of the shifts' mean size"}, "clean_face's_top_atoms'_binding_energies_in_r²SCAN_eV": ["O bonded to 2 Hf, 0.0 Å deep: 534.35", "Hf bonded to 6 O, 1.4 Å deep: 21.67", "O bonded to 3 Hf, 0.5 Å deep: 535.17", "Hf bonded to 7 O, 1.4 Å deep: 21.33", "O bonded to 4 Hf, 2.2 Å deep: 535.37", "O bonded to 3 Hf, 1.0 Å deep: 535.04", "O bonded to 3 Hf, 2.5 Å deep: 535.28"], "structure": {"about": "In Å, with z along the outward normal. The atoms with lines are numbered, and the rest of the species and the slab's nearest atoms follow.", "cell_ang": [[11.87, 0.0, 0.0], [-4.945, 11.033, 0.0], [0.0, 0.0, 23.0]], "atoms": ["W1 0.00 0.00 0.00", "Cl2 3.29 0.41 -2.01", "Cl3 0.89 -2.10 -0.86", "Cl4 -1.07 -1.35 1.57", "Cl5 -1.09 1.80 0.84", "Hf6 -1.66 -0.29 -3.98", "O7 0.55 0.87 -1.42", "Cl -1.98 -0.55 -1.35", "Cl 1.85 0.24 1.25", "O -3.62 -0.85 -3.78", "O -1.27 -2.30 -4.50", "O 0.35 -0.70 -3.45", "O -2.02 -0.35 -6.09", "O -2.80 1.51 -3.79", "O -0.45 1.33 -4.71", "Hf 1.26 1.26 -3.49", "Hf 4.14 -0.60 -4.19", "O 0.25 3.14 -3.07", "Hf 0.82 -2.73 -3.69", "O 2.66 2.82 -3.60", "O -5.97 -0.64 -3.09", "O 2.40 0.39 -4.98", "O 2.87 -2.14 -3.72", "O 5.04 1.38 -4.56", "Hf -0.88 -2.20 -6.59", "O -3.32 -3.34 -2.60", "Hf -4.80 0.93 -3.80", "O -0.39 -4.32 -3.06", "Hf -0.74 1.25 -6.87", "O 0.39 -0.60 -6.78", "Hf -1.63 3.20 -4.03"]}, "run_times": ["the ground state of a slab in VASP, in PBEsol and then r²SCAN and then HSE06, with its answer to a field (115 atoms): 3,288 s on 16 vCPUs (AMD EPYC).", "a core hole of a slab in VASP, in PBEsol and then r²SCAN and then HSE06, 7 runs (115 atoms): 2,020 to 3,191 s each on 16 vCPUs (AMD EPYC, Intel Xeon)."]}